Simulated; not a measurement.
{"property": "hyperfine couplings of a paramagnetic defect, as ESR and ENDOR would see them", "host": "wurtzite AlN", "formula": "AlN", "defect": "Si on a site of Al next to an interstitial N", "symbol": "Si_Al–N_i", "charge": -1, "spin_S": "1/2", "method": "Every coupling is calculated by DFT, and not measured, in the plane-wave PAW program VASP 6.6.1 (a patched build), with the tensors as in Szász, Hornos, Marsman and Gali (Phys. Rev. B 88, 075202). Each is under its method's name: the screened hybrid HSE06; DD-PBE0, an unscreened hybrid with a share of 1/ε∞ = 0.236 of exact exchange (with ε∞ from r²SCAN in our DFT code); the meta-GGA r²SCAN; or the GGA PBEsol. With less exact exchange a trapped carrier tends to spread further. The cell has 160 sites, on r²SCAN's lattice from our DFT code, with the Γ point alone, a cutoff of 400 eV and the PAW files Al_GW, N and Si_GW. The starting structure and the spin came from an earlier search over sites, shapes and spins, in r²SCAN and HSE06 in our DFT code. HSE06 relaxed it at that spin, aiming at forces under 0.05 eV/Å. Each method was then made self-consistent at that one structure and spin, from HSE06's orbitals. To show the one k-point's error, which is probably smaller in the hybrids, PBEsol was also run on a 2×2×2 Monkhorst–Pack mesh. The contact term includes VASP's perturbative term for the core's polarisation at N, which VASP finds with a GGA's potential in every method. It leaves out the frozen core's polarisation at Al and Si. The calculation is scalar-relativistic, with no spin–orbit coupling, and so has no g shift and no orbital term. It has no vibrations either. Nuclear spins, moments and abundances are from EasySpin's table, after Stone (IAEA INDC(NDS)-0658 and 0650).", "lab_check": "For nuclei other than transition-metal guests' own, the method passed its check against 73 measured couplings of 45 centres: HSE06's median error in a coupling's size was 7%, with 65 within 30%. DD-PBE0's was 7%, r²SCAN's 10% and PBEsol's 19%. HSE06's median error in 16 measured quadrupole couplings' sizes was 8%, and 58 of 71 centres had the point group of their source's model. Signs weren't checked, and many of the measured values were read from abstracts or from others' tables. Another 8 measured centres have no finished calculation.", "known_error": "In tests in HSE06 on a few centres, the largest coupling of the atom with the most spin changed by up to 7% in a cell twice as large (5 centres, in SiC, AlN, Si₃N₄ and HfO₂), by up to 3% with a higher cutoff and finer grids (9 centres), and by under 1% when relaxed further (10). In the first two of those tests, weaker couplings changed by up to 11% and 6%. All of those were at the Γ point. For five more centres in smaller cells of InGaZnO₄, In₂O₃ and ZnO, three of them at a mean-value point, the higher cutoff and finer grids changed none by over 4%. In narrower gaps the spin reaches further, and the errors are larger: for Se⁺ in Si, in PBEsol, 512 sites on a mesh changed the nearest Si's coupling by about 20%, and a weaker one by over a factor of two. Each PAW file was tested on a few small radicals or free ions, against all-electron X2C in PySCF in the same functional, with the coupling's operator by our own code. Each isotope below has VASP's error in a for the worst test with s-like spin, and for the worst with pure p or d spin, whose a comes from polarisation alone, where there was such a test. Those errors are percentages of the all-electron HSE06 value, and a positive one lies on the side away from zero. With p or d spin, much of r²SCAN's and PBEsol's difference from HSE06 in a is this error in the core's treatment, so b and the atoms' spins compare the functionals more fairly. The field gradients weren't tested in that way. Quadrupole couplings of B, Zn, Ga, Ge and In may be somewhat off. Searching 61 defects again, with three times the random moves, found a lower state at 7 of their 183 stable charges (4%).", "definitions": "Couplings are for H = S·A·I, with the state's whole spin S, and include the sign of the isotope's magnetic moment. The isotropic part a is the contact term. The axial part b is half of the dipolar principal value of largest size, so an axial tensor has a + 2b along its axis and a − b across it. At g = 2, 28.0 MHz splits a line by 1 mT. Vzz is the electric field gradient's principal value of largest size, and η is |Vxx − Vyy|/|Vzz|. In the methods other than HSE06, b and Vzz are from the principal values whose axes lie nearest to HSE06's. An atom's spin is the net spin, in electrons, of all the space that is nearer to it than to any other atom, so a vacancy's is shared among its neighbours. The parts by angular momentum are those within its PAW sphere, which misses much of a diffuse orbital and can take in some of a neighbour's. Places are in Å from the defect's middle. They and the axes are in the Cartesian frame of the primitive cell below. A small v is a vacancy.", "notes": ["In the search this charge was never the lowest, at any Fermi level in the gap, so it would be seen only out of equilibrium, as after light or irradiation.", "The quadrupole coupling of Al may be somewhat too small, through its PAW file."], "structure_in_HSE06": {"in_words": "One N lies between the sites, with 1 N at 1.47 Å, 1 Si at 1.71 Å and 3 Al at 2.00 to 2.22 Å. One Si lies 0.52 Å from a 4-fold site of Al, with 4 N at 1.71 to 1.85 Å. Those two atoms are 1.71 Å apart.", "atoms_as_element_x_y_z_spin": ["N -0.73 -0.44 0.02 0.00", "Si 0.73 0.44 -0.02 0.32", "N -1.59 -0.86 -1.09 0.00", "N 0.34 2.01 -0.87 0.08", "N 1.89 -0.67 -0.88 0.08", "N 0.53 0.33 1.81 0.07", "Al -1.15 -0.64 1.97 0.01", "Al -1.24 -2.48 -0.24 0.00", "Al -2.83 0.21 -0.25 0.00"]}, "spin_on_all_atoms_by_element": {"HSE06": {"Al": 0.29, "N": 0.39, "Si": 0.32}, "DD-PBE0": {"Al": 0.3, "N": 0.39, "Si": 0.32}, "r²SCAN": {"Al": 0.29, "N": 0.4, "Si": 0.32}, "PBEsol": {"Al": 0.32, "N": 0.4, "Si": 0.28}, "PBEsol on the mesh": {"Al": 0.3, "N": 0.4, "Si": 0.3}}, "isotopes": {"²⁹Si": {"I": "1/2", "γ/2π_MHz/T": -8.465, "natural_abundance_percent": 4.6832, "tests_on_radicals": {"with s-like spin": {"all_electron_a_in_HSE06_MHz": -416, "VASP's_error_percent": {"HSE06": 1, "r²SCAN": -5, "PBEsol": 2}}, "with pure p spin": {"all_electron_a_in_HSE06_MHz": -145, "VASP's_error_percent": {"HSE06": 3, "r²SCAN": -15, "PBEsol": 8}}, "VASP's_error_in_b_in_HSE06_percent": -1}}, "¹⁴N": {"I": "1", "γ/2π_MHz/T": 3.078, "Q_barn": 0.02044, "natural_abundance_percent": 99.632, "tests_on_radicals": {"with s-like spin": {"all_electron_a_in_HSE06_MHz": 127, "VASP's_error_percent": {"HSE06": 2, "r²SCAN": 13, "PBEsol": 5}}, "with pure p spin": {"all_electron_a_in_HSE06_MHz": 26.2, "VASP's_error_percent": {"HSE06": 6, "r²SCAN": 67, "PBEsol": 22}}, "VASP's_error_in_b_in_HSE06_percent": 3}}, "²⁷Al": {"I": "5/2", "γ/2π_MHz/T": 11.103, "Q_barn": 0.1466, "natural_abundance_percent": 100.0, "tests_on_radicals": {"with s-like spin": {"all_electron_a_in_HSE06_MHz": 640, "VASP's_error_percent": {"HSE06": -1, "r²SCAN": -5, "PBEsol": 0}}, "with pure p spin": {"all_electron_a_in_HSE06_MHz": -118, "VASP's_error_percent": {"HSE06": 4, "r²SCAN": 11, "PBEsol": -4}}, "VASP's_error_in_b_in_HSE06_percent": 0}}}, "about_the_shells": "No symmetry was imposed on the runs. The approximate point group has those of the crystal's operations that keep the nearby atoms within 0.07 Å (0.2 Å in a flexible network, if its bonds match), and the main spins and their couplings within 15%, in HSE06 or on a mesh if one was run. Spins and tensors are averaged over it, since the supercell and its k-point often have less symmetry than the defect. Where they split like nuclei by more than that, the group found is too low. A shell is the nuclei of one element that lie about as far from the defect's middle and whose principal values match within about 5% of the largest, by symmetry or by chance. Its values are their mean, and its place, neighbours and axis are those of one of them. Only the defect's own atoms, those with the most spin and the most strongly coupled are given, and none that lies nearly as close to the defect's image in the next cell. The values are for one frozen structure, whose spin can be gathered on fewer atoms than ESR finds. A real centre that hops or tunnels between like distortions shows their average, and one on another of the host's sites may differ.", "approximate_point_group": "C1", "shells": [{"nucleus": "²⁹Si", "count": 1, "role": "the defect's own and the one with the most spin in HSE06", "place_Å": "0.73 0.44 -0.02", "neighbours": "4 N at 1.71 to 1.85 Å", "spin_on_each_atom": {"HSE06": 0.318, "DD-PBE0": 0.317, "r²SCAN": 0.315, "PBEsol": 0.277, "PBEsol on the mesh": 0.297}, "spin_in_its_sphere_in_HSE06": {"s": 0.036, "p": 0.072, "d": 0.035}, "isotropic_a_MHz": {"HSE06": -334, "DD-PBE0": -333, "r²SCAN": -337, "PBEsol": -315, "PBEsol on the mesh": -336}, "axial_b_MHz": {"HSE06": -29.5, "DD-PBE0": -29.4, "r²SCAN": -29.7, "PBEsol": -24.7, "PBEsol on the mesh": -26.7}, "principal_values_in_HSE06_MHz": [-393, -305, -305], "axis_of_b_in_HSE06": "0.84 0.48 0.26"}, {"nucleus": "¹⁴N", "count": 1, "role": "the defect's own", "place_Å": "-0.73 -0.44 0.02", "from_the_nearest_atom_with_the_most_spin_Å": 1.71, "neighbours": "1 N at 1.47 Å, 1 Si at 1.71 Å and 3 Al at 2.00 to 2.22 Å", "spin_on_each_atom": {"HSE06": -0.001, "DD-PBE0": -0.001, "r²SCAN": -0.001, "PBEsol": -0.001, "PBEsol on the mesh": 0.0}, "spin_in_its_sphere_in_HSE06": {"p": -0.001}, "isotropic_a_MHz": {"HSE06": 0.23, "DD-PBE0": 0.23, "r²SCAN": -0.14, "PBEsol": -0.06, "PBEsol on the mesh": 0.58}, "core's_part_of_a_in_HSE06_MHz": 0.05, "axial_b_MHz": {"HSE06": 0.14, "DD-PBE0": 0.14, "r²SCAN": 0.13, "PBEsol": 0.12, "PBEsol on the mesh": 0.14}, "principal_values_in_HSE06_MHz": [0.51, 0.16, 0.03], "axis_of_b_in_HSE06": "0.86 0.49 0.14", "quadrupole_coupling_eQVzz/h_MHz": {"HSE06": 5.47, "DD-PBE0": 5.48, "r²SCAN": 5.53, "PBEsol": 5.18, "PBEsol on the mesh": 5.19}, "η_in_HSE06": 0.13}, {"nucleus": "¹⁴N", "count": 2, "place_Å": "1.89 -0.67 -0.88", "from_the_nearest_atom_with_the_most_spin_Å": 1.82, "neighbours": "1 Si at 1.82 Å and 3 Al at 1.89 to 1.90 Å", "spin_on_each_atom": {"HSE06": 0.079, "DD-PBE0": 0.079, "r²SCAN": 0.08, "PBEsol": 0.073, "PBEsol on the mesh": 0.077}, "spin_in_its_sphere_in_HSE06": {"s": 0.015, "p": 0.038}, "isotropic_a_MHz": {"HSE06": 45.8, "DD-PBE0": 45.7, "r²SCAN": 48.0, "PBEsol": 45.3, "PBEsol on the mesh": 41.4}, "core's_part_of_a_in_HSE06_MHz": -2.16, "axial_b_MHz": {"HSE06": 3.11, "DD-PBE0": 3.11, "r²SCAN": 3.17, "PBEsol": 2.67, "PBEsol on the mesh": 2.95}, "principal_values_in_HSE06_MHz": [52.0, 42.8, 42.6], "axis_of_b_in_HSE06": "-0.09 0.80 0.59", "quadrupole_coupling_eQVzz/h_MHz": {"HSE06": 0.85, "DD-PBE0": 0.85, "r²SCAN": 0.86, "PBEsol": 0.91, "PBEsol on the mesh": 0.82}, "η_in_HSE06": 0.66}, {"nucleus": "¹⁴N", "count": 1, "place_Å": "0.53 0.33 1.81", "from_the_nearest_atom_with_the_most_spin_Å": 1.85, "neighbours": "3 Al at 1.84 to 1.95 Å and 1 Si at 1.85 Å", "spin_on_each_atom": {"HSE06": 0.071, "DD-PBE0": 0.071, "r²SCAN": 0.07, "PBEsol": 0.065, "PBEsol on the mesh": 0.07}, "spin_in_its_sphere_in_HSE06": {"s": 0.011, "p": 0.035}, "isotropic_a_MHz": {"HSE06": 32.9, "DD-PBE0": 32.9, "r²SCAN": 34.2, "PBEsol": 32.5, "PBEsol on the mesh": 30.6}, "core's_part_of_a_in_HSE06_MHz": -2.17, "axial_b_MHz": {"HSE06": 2.93, "DD-PBE0": 2.94, "r²SCAN": 2.95, "PBEsol": 2.48, "PBEsol on the mesh": 2.85}, "principal_values_in_HSE06_MHz": [38.7, 30.0, 29.9], "axis_of_b_in_HSE06": "-0.43 -0.24 0.87", "quadrupole_coupling_eQVzz/h_MHz": {"HSE06": -1.26, "DD-PBE0": -1.26, "r²SCAN": -1.27, "PBEsol": -1.24, "PBEsol on the mesh": -1.18}, "η_in_HSE06": 0.98}, {"nucleus": "²⁷Al", "count": 1, "place_Å": "-1.15 -0.64 1.97", "from_the_nearest_atom_with_the_most_spin_Å": 2.94, "neighbours": "5 N at 1.92 to 2.08 Å", "spin_on_each_atom": {"HSE06": 0.011, "DD-PBE0": 0.011, "r²SCAN": 0.011, "PBEsol": 0.012, "PBEsol on the mesh": 0.011}, "spin_in_its_sphere_in_HSE06": {"s": 0.003, "p": 0.003, "d": 0.001}, "isotropic_a_MHz": {"PBEsol": 33.9, "PBEsol on the mesh": 26.0}, "axial_b_MHz": {"HSE06": 1.37, "DD-PBE0": 1.37, "r²SCAN": 1.39, "PBEsol": 1.26, "PBEsol on the mesh": 1.34}, "principal_values_in_HSE06_MHz": [30.4, 26.3, 26.2], "axis_of_b_in_HSE06": "0.80 0.51 0.32", "quadrupole_coupling_eQVzz/h_MHz": {"HSE06": -2.21, "DD-PBE0": -2.21, "r²SCAN": -2.07, "PBEsol": -1.87, "PBEsol on the mesh": -1.92}, "η_in_HSE06": 0.84}, {"nucleus": "²⁷Al", "count": 1, "place_Å": "5.02 -0.68 2.24", "from_the_nearest_atom_with_the_most_spin_Å": 4.98, "neighbours": "4 N at 1.86 to 1.90 Å", "spin_on_each_atom": {"HSE06": 0.007, "DD-PBE0": 0.007, "r²SCAN": 0.007, "PBEsol": 0.008, "PBEsol on the mesh": 0.007}, "spin_in_its_sphere_in_HSE06": {"s": 0.003, "p": 0.002}, "isotropic_a_MHz": {"PBEsol": 31.3, "PBEsol on the mesh": 23.4}, "axial_b_MHz": {"HSE06": 1.05, "DD-PBE0": 1.05, "r²SCAN": 1.07, "PBEsol": 0.88, "PBEsol on the mesh": 1.08}, "principal_values_in_HSE06_MHz": [27.5, 24.3, 24.3], "axis_of_b_in_HSE06": "0.83 -0.55 0.05", "quadrupole_coupling_eQVzz/h_MHz": {"HSE06": 2.83, "DD-PBE0": 2.83, "r²SCAN": 2.75, "PBEsol": 2.65, "PBEsol on the mesh": 2.74}, "η_in_HSE06": 0.53}, {"nucleus": "²⁷Al", "count": 1, "place_Å": "1.93 2.86 -0.23", "from_the_nearest_atom_with_the_most_spin_Å": 2.7, "neighbours": "4 N at 1.89 to 1.93 Å", "spin_on_each_atom": {"HSE06": 0.088, "DD-PBE0": 0.088, "r²SCAN": 0.085, "PBEsol": 0.079, "PBEsol on the mesh": 0.086}, "spin_in_its_sphere_in_HSE06": {"p": 0.01, "d": 0.012}, "isotropic_a_MHz": {"PBEsol": 4.87, "PBEsol on the mesh": 2.35}, "axial_b_MHz": {"HSE06": 6.3, "DD-PBE0": 6.32, "r²SCAN": 6.11, "PBEsol": 5.67, "PBEsol on the mesh": 6.4}, "principal_values_in_HSE06_MHz": [-11.2, -11.1, 7.75], "axis_of_b_in_HSE06": "0.01 0.94 -0.34", "quadrupole_coupling_eQVzz/h_MHz": {"HSE06": -1.91, "DD-PBE0": -1.91, "r²SCAN": -1.83, "PBEsol": -1.85, "PBEsol on the mesh": -1.7}, "η_in_HSE06": 0.26}, {"nucleus": "²⁷Al", "count": 1, "place_Å": "3.41 0.29 -0.23", "from_the_nearest_atom_with_the_most_spin_Å": 2.69, "neighbours": "4 N at 1.89 to 1.91 Å", "spin_on_each_atom": {"HSE06": 0.093, "DD-PBE0": 0.094, "r²SCAN": 0.09, "PBEsol": 0.083, "PBEsol on the mesh": 0.091}, "spin_in_its_sphere_in_HSE06": {"p": 0.011, "d": 0.013}, "isotropic_a_MHz": {"HSE06": -3.62, "DD-PBE0": -2.91, "r²SCAN": -3.67, "PBEsol": 5.55, "PBEsol on the mesh": 4.98}, "axial_b_MHz": {"HSE06": 6.86, "DD-PBE0": 6.89, "r²SCAN": 6.69, "PBEsol": 6.19, "PBEsol on the mesh": 6.89}, "principal_values_in_HSE06_MHz": [-10.5, -10.4, 10.1], "axis_of_b_in_HSE06": "0.82 -0.45 -0.35", "quadrupole_coupling_eQVzz/h_MHz": {"HSE06": -1.46, "DD-PBE0": -1.46, "r²SCAN": -1.42, "PBEsol": -1.41, "PBEsol on the mesh": -1.44}, "η_in_HSE06": 0.73}], "agreement_between_methods": {"about": "Each is against HSE06. The overlap is 1 − Σ|s − s′|/Σ(|s| + |s′|) over all atoms, and is 1 where their spins are the same. The counts and the mean are over the shells above that have a principal value of 5 MHz or more in HSE06, and the mean is of the changes' sizes, in the principal value whose axis lies nearest to that of HSE06's largest. DD-PBE0 has nearly HSE06's share of exact exchange in this host, so their agreement is little test.", "DD-PBE0": {"overlap_of_the_atoms'_spins": 1.0, "shells_with_the_same_sign_of_a": "7 of 7", "same_strongest_shell": true, "mean_change_in_the_largest_principal_value_percent": 2}, "r²SCAN": {"overlap_of_the_atoms'_spins": 0.98, "shells_with_the_same_sign_of_a": "7 of 7", "same_strongest_shell": true, "mean_change_in_the_largest_principal_value_percent": 3}, "PBEsol": {"overlap_of_the_atoms'_spins": 0.91, "shells_with_the_same_sign_of_a": "5 of 7", "same_strongest_shell": true, "mean_change_in_the_largest_principal_value_percent": 34}}, "host_crystal": {"space_group": "P6_3mc", "primitive_cell_Å": ["3.1071 0.0000 0.0000", "-1.5536 2.6908 0.0000", "0.0000 0.0000 4.9789"], "supercell_matrix": [[-4, 0, 0], [1, -2, 2], [2, 5, 0]], "nearest_image_Å": 12.4}, "run_times": ["a rough start in PBEsol or PBEsol+U, an HSE06 relaxation, and the couplings in HSE06 and then in the three other methods, and in PBEsol on a mesh, in VASP (161 atoms): 2,908 s on 16 vCPUs (Intel Xeon)."]}